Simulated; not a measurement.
{"formula": "BaAgZnGa2", "space_group": "I-4m2", "property": "orbital make-up of the electronic states", "method": {"name": "r²SCAN, with Löwdin's projections of the states", "program": "our DFT code", "known_error": "In our tests on 61 crystals, our DFT code and VASP agreed within 0.05 eV on a centre and 1 point on a share nine times in ten, but another choice of orbitals often changes a share by 10 to 60% of itself, and typically moves a centre by 0.1 eV, or by 0.3 for an early metal's d and 0.7 for a metal's p."}, "notes": ["Our DFT code projects the states on free atoms' orbitals, made orthogonal by Löwdin's method, and our own script averages over energy, so counts and shares are approximate.", "A shell's centre is the mean energy of the middle 80% of its filled states, over all its element's atoms, and its marks are the means around their 10% and 90% points. Its count includes its share of the bonds, so a formally empty shell has one too.", "In our tests against measurement (in arXiv:1505.05245 and arXiv:2007.11150), r²SCAN put the d states of Zn and Cd 1.6 to 3.2 eV too high.", "Energies are from the Fermi level, and states are counted down to −12 eV, or −17 for Ba 5p, Zn 3d, Ga 4s and Ga 4p. A shell may have gaps between its marks, so its centre is a mean and needn't be a level. Weight in a distant band can pull a mark far out, and the centre too.", "Densities of states are of both spins, and are converged to about 5%, except beside narrow peaks and in dips. Those at the Fermi level are averaged over about 0.1 eV, so beside a steep edge they take in its tail.", "The rest of the states lies in shells that aren't named, such as most elements' outer s, or in no orbital, as between the atoms. Most metals' empty p shells aren't projected on, so their neighbours' counts and shares take in part of that weight.", "The empty d shell of Ba is projected on for the shares, and not for the counts.", "The d shell of Ba is wide enough to take in part of the neighbours' states, so its weight at the Fermi level can be too high.", "These states are calculated without spin–orbit coupling, which would split Ba 5p."], "structure": {"cell": {"a": 4.67, "c": 10.404}, "sites": [["Ba", "2a", 0, 0, 0], ["Ag", "2c", 0, 0.5, 0.25], ["Zn", "2d", 0, 0.5, 0.75], ["Ga", "4e", 0, 0, 0.3751]], "relaxed_in": "r²SCAN", "starting_structure": "a calculated one from the Alexandria database"}, "values": {"filled_shells": {"Ba 5p": {"electrons_per_atom": 6.0, "centre_eV": -13.45, "lower_mark_eV": -13.6, "upper_mark_eV": -12.6}, "Ag 4d": {"electrons_per_atom": 9.8, "centre_eV": -5.09, "lower_mark_eV": -5.8, "upper_mark_eV": -4.3}, "Zn 3d": {"electrons_per_atom": 10.0, "centre_eV": -7.3, "lower_mark_eV": -7.6, "upper_mark_eV": -7.0}, "Ga 4s": {"electrons_per_atom": 1.5, "centre_eV": -6.17, "lower_mark_eV": -8.1, "upper_mark_eV": -1.8}, "Ga 4p": {"electrons_per_atom": 2.8, "centre_eV": -2.25, "lower_mark_eV": -6.7, "upper_mark_eV": -0.3}}, "states_at_the_fermi_level_per_eV_per_atom": 0.53, "mean_states_per_eV_per_atom_in_ranges_from_the_fermi_level": {"−1.5 to 0 eV": 0.47, "−0.3 to 0 eV": 0.5, "0 to 0.3 eV": 0.47, "0 to 1.5 eV": 0.35}, "shares_at_the_fermi_level_percent": {"Ga 4p": 54, "Ba 5d": 29, "Ga 4s": 4, "Ag 4d": 3, "the rest": 10}, "states_at_the_fermi_level_per_eV_per_atom_of_its_element": {"Ba 5d": 0.77, "Ag 4d": 0.069, "Zn 3d": 0.011, "Ga 4s": 0.054, "Ga 4p": 0.72}}, "ground_state": {"method": "r²SCAN", "program": "our DFT code", "energy_above_hull_meV_per_atom": 39, "magnetic_order": "none"}, "notes_on_the_results": {"notes": ["Within 1.5 eV of the Fermi level the density of states, per eV and atom and averaged over about 0.1 eV, is highest (0.70) at −0.65 eV. It stays above half of that from −2.03 to +0.72 eV, which reaches beyond those 1.5 eV. Within 1.5 eV of the Fermi level it is lowest (0.20) at +1.45 eV."]}, "run_times": {"this_property": ["Our DFT code, r²SCAN single point with density of states, 2 runs (5 atoms, 8×8×8 k-mesh, 16×16×16 k-mesh for the density of states): 68 to 71 s each on 4 vCPUs (AMD EPYC).", "Of these, the runs added for the analysis of the shells (methods run: r²SCAN) used 4.7 vCPU-minutes.", "Of these, the runs added for the analysis of the Fermi level (methods run: r²SCAN) used 4.5 vCPU-minutes.", "A calculation may also rest on runs that weren't added for it."]}}